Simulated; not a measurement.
{"formula": "Ag3AsS3", "space_group": "R3c", "property": "Raman spectrum", "method": {"name": "harmonic modes at Γ, from force constants, Born charges and Raman tensors by perturbation theory in r²SCAN, with Placzek's formula for a powder's areas at 532 nm and 300 K, off resonance", "program": "The DFT code, with our own scripts for the modes, their symmetries and their areas", "known_error": "In our tests on 40 insulators, half of 110 measured Raman lines were met within 1.4%, and nine in ten within 7%; the line of largest area was the one that is measured strongest in 8 of 10 crystals (whose spectra we took from memory), and no efficiency was set against a measured one."}, "notes": ["Strongest means of largest area. Widths aren't calculated, and a narrow line may stand taller.", "Only a few kinds of bond are examined in naming a mode's motion, so it may also stretch others.", "Polar modes are given at their transverse frequencies, with only the Raman area that is scattered within about 15 cm⁻¹ of those. Their longitudinal and oblique waves scatter at other frequencies, and are left out of the lines, the total and the shares.", "Stability away from Γ wasn't calculated.", "The remaining notes are on the crystal's structure and ground state.", "r²SCAN puts Cu's and Ag's filled d levels too high, so such a compound's gap is typically 0.6 to 1.1 eV too narrow, and can close."], "caution": "Some of these results are doubtful; see the notes after them.", "values": {"lines_allowed_by_symmetry": 19, "strongest_line_cm-1": 356, "strongest_line_percent_of_area": 50, "strongest_line_efficiency_1e-9_per_cm_per_sr": 4500, "total_efficiency_1e-9_per_cm_per_sr": 8900, "lines": [{"frequency_cm-1": 9, "symmetry": "E", "area_percent_of_strongest": null, "kinetic_energy_and_motion": "Ag 89%"}, {"frequency_cm-1": 31, "symmetry": "A1", "area_percent_of_strongest": null, "kinetic_energy_and_motion": "Ag 97%"}, {"frequency_cm-1": 32, "symmetry": "E", "area_percent_of_strongest": null, "kinetic_energy_and_motion": "Ag 99%"}, {"frequency_cm-1": 39, "symmetry": "E", "area_percent_of_strongest": null, "kinetic_energy_and_motion": "Ag 93%"}, {"frequency_cm-1": 43, "symmetry": "A1", "area_percent_of_strongest": null, "kinetic_energy_and_motion": "Ag 82%"}, {"frequency_cm-1": 44, "symmetry": "E", "area_percent_of_strongest": null, "kinetic_energy_and_motion": "Ag 83%"}, {"frequency_cm-1": 64, "symmetry": "E", "area_percent_of_strongest": 8, "kinetic_energy_and_motion": "Ag 64%, S 19%, As 17%"}, {"frequency_cm-1": 103, "symmetry": "E", "area_percent_of_strongest": 3, "kinetic_energy_and_motion": "As 39%, S 32%, Ag 30%"}, {"frequency_cm-1": 122, "symmetry": "E", "area_percent_of_strongest": 5, "kinetic_energy_and_motion": "As 56%, S 29%, Ag 15%"}, {"frequency_cm-1": 145, "symmetry": "A1", "area_percent_of_strongest": 3, "kinetic_energy_and_motion": "As 47%, Ag 34%, S 19%"}, {"frequency_cm-1": 191, "symmetry": "A1", "area_percent_of_strongest": 30, "kinetic_energy_and_motion": "S 90%; stretches Ag–S"}, {"frequency_cm-1": 231, "symmetry": "E", "area_percent_of_strongest": 3, "kinetic_energy_and_motion": "S 86%; stretches Ag–S"}, {"frequency_cm-1": 232, "symmetry": "E", "area_percent_of_strongest": 3, "kinetic_energy_and_motion": "S 86%; stretches Ag–S"}, {"frequency_cm-1": 261, "symmetry": "E", "area_percent_of_strongest": 21, "kinetic_energy_and_motion": "S 70%, As 16%; stretches Ag–S"}, {"frequency_cm-1": 274, "symmetry": "E", "area_percent_of_strongest": "<1", "kinetic_energy_and_motion": "S 82%, Ag 17%; stretches Ag–S"}, {"frequency_cm-1": 278, "symmetry": "A1", "area_percent_of_strongest": 2, "kinetic_energy_and_motion": "S 78%, Ag 17%; stretches Ag–S"}, {"frequency_cm-1": 322, "symmetry": "E", "area_percent_of_strongest": 16, "kinetic_energy_and_motion": "S 75%, As 23%; stretches As–S"}, {"frequency_cm-1": 333, "symmetry": "E", "area_percent_of_strongest": 6, "kinetic_energy_and_motion": "S 78%, As 19%; stretches As–S and Ag–S"}, {"frequency_cm-1": 356, "symmetry": "A1", "area_percent_of_strongest": 100, "kinetic_energy_and_motion": "S 81%, As 18%; stretches As–S"}], "optical_modes_by_where_symmetry_allows_them": {"Raman and infrared": "6A1 + 13E", "neither Raman nor infrared": "7A2"}, "mean_electronic_permittivity": 7.5}, "measured": ["The measured highest infrared-active phonon that isn't an LO mode is 364 cm⁻¹, at liquid-nitrogen temperature, by infrared spectroscopy, on a powder in a CsI pellet (Soptrajanov et al., Neues Jahrbuch für Mineralogie, Abhandlungen, 1993).", "A measured frequency includes anharmonicity, which a harmonic one leaves out, and a mode that the measurement doesn't see can lie higher.", "Measured: electronic permittivity 6.3 (proustite, along c, 295 K).", "Measured: electronic permittivity 7.45 (proustite, in the basal plane, 295 K)."], "structure": {"cell": {"a": 10.733, "c": 9.138}, "sites": [["Ag", "18b", 0.0374, 0.4135, 0], ["As", "6a", 0, 0, 0.1167], ["S", "18b", 0.2155, 0.0996, 0.9971]], "relaxed_in": "r²SCAN", "starting_structure": "a measured one from the Crystallography Open Database"}, "ground_state": {"method": "r²SCAN", "program": "dft", "energy_above_hull_meV_per_atom": 0, "magnetic_order": "none"}, "notes_on_the_results": {"notes": ["Its lines under 50 cm⁻¹ aren't counted among the strongest, in the shares or in the efficiencies. They lie close to the laser's own line, and their areas go nearly as the inverse square of an unsure frequency. As calculated, and in percent of the strongest line above 50 cm⁻¹, those areas are 11 at 9, 15 at 31, 30 at 32, 13 at 39, 39 at 43 and 26 at 44 cm⁻¹.", "In the vibration at 356 cm⁻¹, with the largest move of an atom taken as 0.1 Å, the first-order changes of length include +0.13 Å for As–S (2.28 Å long) and −0.05 to −0.02 Å for Ag–S (2.44 to 2.77 Å long, and changing most at 2.45).", "With a least direct gap of only 1.87 eV in r²SCAN, the Raman strengths are rough, and in our test a gap of 1.2 eV gave ZnO the wrong strongest line. They grow fast as a gap narrows, so any error in the gap shows in them, and a laser of 2.33 eV that is near the real gap, or above it, gives other strengths, by resonance.", "The lowest frequency is too near zero to tell whether the crystal would distort, since for such a vibration a real one under 20 cm⁻¹ can't be told from an imaginary one.", "The polar mode at 9 cm⁻¹ is so soft that a small error in the forces would move it far.", "The remaining notes are on the crystal's structure and ground state.", "In a separate calculation of its elastic constants at 0 K, a strain lowered the structure's energy, so it came out mechanically unstable. These values are for it undistorted."]}, "run_times": {"this_property": ["r²SCAN DFPT Γ-point phonons, permittivity and Born charges with their ground state (14 atoms, 54 k-points, further k-points of its own for the field's response): 77 s on 16 vCPUs (AMD EPYC).", "r²SCAN DFPT Γ-point phonons with their ground state (14 atoms, 176 k-points): 96 s on 16 vCPUs (AMD EPYC).", "r²SCAN DFPT Raman tensors and χ⁽²⁾ with their ground state (14 atoms, 4×4×4 k-mesh, further k-points of its own for the field's response): 2.8 min on 16 vCPUs (AMD EPYC).", "Together these used 91 vCPU-minutes."]}}